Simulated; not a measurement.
{"formula": "LiTlPu2Te4", "space_group": "Cm", "property": "orbital make-up of the electronic states", "method": {"name": "r²SCAN+rVV10, with Löwdin's projections of the states", "program": "our DFT code", "known_error": "In our tests on 61 crystals, our DFT code and VASP agreed within 0.05 eV on a centre and 1 point on a share nine times in ten, but another choice of orbitals often changes a share by 10 to 60% of itself, and typically moves a centre by 0.1 eV, or by 0.3 for an early metal's d and 0.7 for a metal's p."}, "notes": ["Our DFT code projects the states on free atoms' orbitals, made orthogonal by Löwdin's method, and our own script averages over energy, so counts and shares are approximate.", "A shell's centre is the mean energy of the middle 80% of its filled states, over all its element's atoms, and its marks are the means around their 10% and 90% points. Its count includes its share of the bonds, so a formally empty shell has one too.", "In reality the 5f states of Pu are much changed by spin–orbit coupling and by correlation, which are left out, so their figures are only a rough guide.", "The shares of the highest filled and the lowest empty state are means over any states that are degenerate with them. Those within 0.3 eV can differ, since a flatter band nearby can outweigh that state.", "The rest of the states lies in shells that aren't named, such as most elements' outer s, or in no orbital, as between the atoms. Most metals' empty p shells aren't projected on, so their neighbours' counts and shares take in part of that weight.", "The d shell of Pu is wide enough to take in part of the neighbours' states, so its weight in the filled states can be too high.", "These states are calculated without spin–orbit coupling, which would split Te 5p and Tl 6p.", "The remaining notes are on the crystal's structure and ground state.", "A partly filled 5f shell has several states in r²SCAN, and a calculation can end in one that is up to 0.1 eV per atom above the lowest, with another gap and another ranking of the magnetic orders. An order of the 5f electrons can distort a crystal far more here than it really does: in our tests it strained a cubic one by 3.5%.", "With moments on an open 5f shell, the gap in r²SCAN+rVV10 was typically one to two thirds of HSE06's in our tests, both without spin–orbit coupling, which may narrow them.", "With spin–orbit coupling a gap in r²SCAN+rVV10 is usually too narrow, so it needn't be nearer the real one than the gap without.", "r²SCAN+rVV10 can choose the wrong magnetic order, or give one to a crystal that really has none."], "caution": "The crystal's structure or ground state is in some doubt; see the notes after the results.", "structure": {"cell": {"a": 14.908, "b": 4.546, "c": 15.618, "beta": 90.02}, "sites": [["Li", "2a", 0, 0, 0], ["Li", "2a", 0.3139, 0, 0.5002], ["Tl", "2a", 0.0426, 0, 0.4791], ["Tl", "2a", 0.2665, 0, 0.9778], ["Pu", "2a", 0.5127, 0, 0.1832], ["Pu", "2a", 0.5301, 0, 0.8099], ["Pu", "2a", 0.7796, 0, 0.3092], ["Pu", "2a", 0.7968, 0, 0.6845], ["Te", "2a", 0.141, 0, 0.258], ["Te", "2a", 0.1677, 0, 0.757], ["Te", "2a", 0.4141, 0, 0.3578], ["Te", "2a", 0.4317, 0, 0.6331], ["Te", "2a", 0.599, 0, 0.0007], ["Te", "2a", 0.7133, 0, 0.5009], ["Te", "2a", 0.8791, 0, 0.1317], ["Te", "2a", 0.8968, 0, 0.8586]], "relaxed_in": "r²SCAN+rVV10", "starting_structure": "a calculated one from the Alexandria database"}, "values": {"filled_shells": {"Tl 6s": {"electrons_per_atom": 1.9, "centre_eV": -4.54, "lower_mark_eV": -5.3, "upper_mark_eV": -1.1}, "Tl 6p": {"electrons_per_atom": 1.0, "centre_eV": null, "lower_mark_eV": null, "upper_mark_eV": -1.2}, "Pu 6d": {"electrons_per_atom": 2.1, "centre_eV": null, "lower_mark_eV": null, "upper_mark_eV": -1.0}, "Pu 5f": {"electrons_per_atom": 5.4, "centre_eV": -0.7, "lower_mark_eV": -1.6, "upper_mark_eV": -0.2}, "Te 5s": {"electrons_per_atom": 1.6, "centre_eV": -10.32, "lower_mark_eV": -10.9, "upper_mark_eV": -9.3}, "Te 5p": {"electrons_per_atom": 4.5, "centre_eV": -1.87, "lower_mark_eV": -3.2, "upper_mark_eV": -0.7}}, "shares_within_0.3_eV_of_the_valence_band_top_percent": {"Pu 5f": 82, "Te 5p": 14, "Pu 6d": 2, "Tl 6s": 1, "the rest": 1}, "shares_within_0.3_eV_of_the_conduction_band_bottom_percent": {"Pu 5f": 88, "Te 5p": 6, "Pu 6d": 5, "Tl 6p": 1, "the rest": 1}, "shares_of_the_highest_filled_state_percent": {"Pu 5f": 69, "Te 5p": 28, "Pu 6d": 1, "Tl 6p": 1, "the rest": 1}, "shares_of_the_lowest_empty_state_percent": {"Pu 5f": 61, "Pu 6d": 33, "Te 5p": 2, "the rest": 3}, "other_spins_edge_below_the_valence_band_top_eV": 0.01, "other_spins_edge_above_the_conduction_band_bottom_eV": 0.0, "top_and_bottom_have_opposite_spins": false}, "ground_state": {"method": "r²SCAN+rVV10", "program": "our DFT code", "energy_above_hull_meV_per_atom": 31, "magnetic_order": "ferrimagnetic"}, "notes_on_the_results": {"notes": ["Part of Tl 6p lies far down, among the s bands, which pull its lower mark down to −10.3 eV, and can pull its centre too, which comes out at −3.30 eV, so neither is given as a value.", "Part of Pu 6d lies far down, among the s bands, which pull its lower mark down to −10.4 eV, and can pull its centre too, which comes out at −3.32 eV, so neither is given as a value.", "Energies are from the valence-band top, and states are counted down to −12 eV, or −17 for Tl 6s, Tl 6p, Pu 6d, Te 5s and Te 5p. A shell may have gaps between its marks, so its centre is a mean and needn't be a level. Weight in a distant band can pull a mark far out, and the centre too.", "The remaining notes are on the crystal's structure and ground state.", "The crystal's structure is within 0.1 Å of space group Cmc2_1.", "The crystal's relaxation began in space group Cmcm with 16 atoms in the primitive cell, and didn't keep that symmetry.", "The ground state's moments on plutonium are the spins alone, without the orbital moments that spin–orbit coupling brings. The real moments on plutonium, and their order, may be quite different, or they may vanish.", "Against the structure on which the magnetic orders were first compared, the lowest one's relaxation shifts atoms by up to 0.29 Å.", "The ground state's band edges weren't searched for again with spin–orbit coupling, so its gap with that may be too wide."]}, "run_times": {"this_property": ["Our DFT code, r²SCAN+rVV10 single point with density of states (16 atoms, 147 k-points, 676-point k-mesh for the density of states, spin-polarised): 24 min on 16 vCPUs (Intel Xeon)."]}}